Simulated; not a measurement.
{"material": "amorphous SiO₂/largely crystalline HfO₂ with an oxide layer of 75% Ti and 25% Ge", "family": "dipole layers between amorphous silica and largely crystalline hafnia", "design": {"dopant": "Ti", "codopant": "Ge", "share": 25}, "added_cations_1e14_per_cm2": {"Ge": 1.81, "Ti": 5.44}, "method": "Learned potentials made this structure. NEP89 quenched the two films, and PET-MAD relaxed them, and then, with every mass set to 25 u, melted the middle of the stack at 5000 K, held it at 3200 K for 4.5 ps, cooled it to 1400 K in 9 ps and then to 100 K, and relaxed it. r²SCAN at 500 eV (PAW, Γ point, dipole correction) then relaxed it for up to 12 steps, towards 0.12 eV/Å. Atoms tagged 0 stayed where the potentials put them, and those tagged 2 moved as one body. The undoped stacks' and crystalline oxides' values were calculated beforehand in the DFT code, with the same PAW files. A threshold shift is the vacuum step of a blank, which is the same stack with a layer of HfO₂, less this stack's.", "check_against_measurements": "This method missed its check: for six elements, differences between mean shifts were 0.32 V off, where 0.25 was allowed and predicting no change gives 0.44. That supports a large change's direction, and not its size. The other quantities are unchecked. No measured shift was compared for Ge. Measured with Ti alone, in other stacks: about +0.25 V for 1 nm of its oxide (Maeng et al., Applied Physics Letters 96, 082905, 2010).", "limits": "There is no silicon channel, gate metal or fixed charge, and the layer was put at the interface by hand. The potentials have no explicit long-range electrostatics. PET-MAD's energies favour large dipoles more than r²SCAN's do, so it probably exaggerates differences between layers. The slab's free faces can set its gap. The melt's height is fixed by an assumed volume for each oxide, which the added thickness mostly repeats.", "note": "This is one small glass. Its step scatters from glass to glass by 0.6 to 1.2 V, depending on the layer, so only the mean of many is a prediction. A state's shares are as the DFT code divides it among the atoms, and another division would give other shares.", "zero_of_the_shifts": "The blank only adds HfO₂ to HfO₂, which should shift nothing, yet its vacuum step lies 0.26 ± 0.05 V from that of the stack with no layer, for an unknown cause. So the zero of these shifts is unsure by about that much, and those from the blank were mostly more negative than the measured ones. This layer's mean shift is negative from the blank and positive from the stack with no layer, so the calculation doesn't show which way it moves a threshold.", "threshold_shift_of_all_cells_V": {"mean": -0.078, "standard_error": 0.054, "cells": 124, "mean_from_the_stack_with_no_layer": 0.187}, "r2SCAN": {"vacuum_step_hafnia_less_silica_eV": -1.322, "slab_gap_eV": 3.372, "highest_filled_state_shares": {"O": 0.94, "Si": 0.0, "Hf": 0.05, "Ti": 0.0, "Ge": 0.0}, "lowest_empty_state_shares": {"O": 0.25, "Si": 0.0, "Hf": 0.05, "Ti": 0.7, "Ge": 0.0}, "threshold_shift_V": -0.338, "largest_force_left_eV_per_angstrom": 0.101, "dopants": {"Ge": {"effective_coordination_number": 3.89, "oxygen_bond_angstrom": 1.741, "share_of_its_oxygens_on_Si": 0.5, "share_of_its_oxygens_on_Hf": 0.25}, "Ti": {"effective_coordination_number": 3.89, "oxygen_bond_angstrom": 1.835, "share_of_its_oxygens_on_Si": 0.18, "share_of_its_oxygens_on_Hf": 0.64}}, "Si_O_Si_bridges": 43, "oxygens_on_one_Si": 10, "O_O_bonds": 0}, "structure_from_the_learned_potentials": {"cell_angstrom": [10.5, 10.5, 29.0], "elements": "O O O O O O Si O O O O Si O Si O O O O O O Si Si O O O Si O O Si Si O O Si O O O Si Si O O O Si O Si O Si O O O O O Si Si Si O O Si Si O Si O Si O Si O O O Si O O O Si O Hf Hf O O Hf O Hf Hf O O Hf O O Hf O O O O O Hf Hf Hf O O O O O O Hf O Hf O O O Hf O Hf O Hf Hf Hf O O Hf O O O O O O Hf O O O O O O O O Hf O O O Hf Hf O O Hf Hf O O O Ti Ge Ti Ti O O Ti Ti O O Ti O O O O O O O O O O O Ge", "tags": "011100101001001010101011100101000010110010110100011001110010010011011101122211221122222221111111222122221222111221111121211112221121122121222111111111111111111111111111", "positions_angstrom": [[5.513, 0.102, 5.59], [9.495, 0.571, 9.765], [10.397, 6.159, 12.206], [6.062, 7.269, 10.557], [1.048, 9.253, 6.354], [4.401, 6.578, 8.478], [4.356, 3.432, 9.725], [0.268, 1.223, 5.549], [2.321, 0.741, 13.195], [9.171, 1.807, 7.535], [7.974, 6.078, 5.421], [9.972, 3.239, 15.038], [6.774, 4.021, 6.399], [9.333, 6.546, 8.163], [8.852, 9.634, 12.144], [2.059, 8.61, 8.667], [7.866, 6.46, 12.13], [5.366, 3.629, 8.481], [9.28, 6.428, 9.793], [2.837, 3.448, 9.041], [5.017, 7.766, 9.434], [8.251, 4.642, 6.199], [4.201, 4.529, 10.912], [8.798, 4.209, 11.311], [2.0, 6.537, 15.549], [6.03, 10.327, 8.604], [4.247, 4.987, 6.436], [6.346, 0.055, 10.178], [10.263, 1.562, 8.688], [2.345, 8.847, 10.227], [8.074, 7.434, 7.608], [4.642, 2.486, 6.182], [9.298, 1.867, 5.915], [9.106, 3.44, 5.477], [10.444, 1.183, 12.046], [2.879, 0.58, 6.089], [6.03, 1.188, 11.319], [1.394, 6.177, 11.58], [4.71, 0.629, 8.063], [7.489, 8.835, 5.494], [1.998, 2.486, 11.27], [4.408, 0.924, 6.474], [1.598, 7.664, 11.019], [1.554, 1.016, 11.834], [7.22, 0.104, 7.551], [4.004, 4.98, 12.459], [5.75, 8.758, 8.367], [9.016, 5.047, 7.589], [2.831, 7.26, 6.533], [7.785, 1.615, 11.552], [1.891, 10.306, 10.765], [1.318, 0.357, 6.469], [1.547, 7.996, 7.26], [1.575, 3.482, 10.052], [2.586, 5.779, 12.587], [1.328, 5.022, 10.439], [7.268, 7.373, 6.174], [4.265, 6.544, 6.856], [5.487, 0.959, 12.771], [5.257, 3.793, 6.868], [1.049, 0.831, 8.006], [6.35, 6.997, 12.131], [5.643, 7.14, 6.214], [7.098, 10.354, 5.939], [5.08, 2.211, 10.512], [3.944, 8.609, 10.325], [0.276, 7.023, 7.542], [9.154, 0.492, 11.356], [5.229, 5.984, 12.69], [0.23, 2.936, 9.364], [8.124, 0.929, 5.277], [9.083, 5.829, 11.3], [2.156, 10.477, 20.046], [0.424, 2.003, 23.292], [0.425, 7.258, 23.291], [5.677, 3.156, 23.714], [9.053, 7.303, 19.48], [5.745, 3.58, 18.17], [9.178, 8.407, 23.715], [9.175, 9.843, 22.187], [0.369, 6.484, 19.501], [7.482, 4.789, 18.11], [2.17, 8.405, 23.717], [7.424, 7.259, 23.296], [7.424, 0.754, 21.706], [3.924, 0.753, 21.704], [2.175, 4.592, 22.194], [5.675, 8.407, 23.723], [9.175, 5.965, 23.664], [5.648, 4.886, 20.063], [0.532, 10.295, 18.002], [3.604, 1.668, 15.216], [5.453, 2.313, 14.456], [0.139, 6.465, 16.115], [5.529, 8.951, 17.981], [2.14, 9.527, 16.151], [7.428, 3.48, 21.899], [3.925, 6.005, 21.709], [0.428, 5.996, 21.711], [5.69, 10.045, 20.005], [0.426, 3.47, 21.902], [3.924, 7.256, 23.295], [5.672, 0.716, 23.661], [2.174, 9.841, 22.185], [9.145, 10.16, 20.108], [0.424, 8.72, 21.892], [2.177, 5.963, 23.665], [5.676, 4.596, 22.19], [4.089, 5.04, 18.022], [4.034, 0.841, 19.624], [0.772, 2.671, 18.657], [5.674, 9.844, 22.191], [9.178, 4.594, 22.193], [7.486, 6.13, 19.644], [5.835, 7.357, 19.209], [3.495, 2.524, 18.606], [0.253, 0.835, 19.644], [0.696, 7.663, 17.733], [2.173, 3.152, 23.722], [5.734, 2.067, 19.605], [3.925, 3.479, 21.905], [9.895, 4.805, 15.298], [2.212, 4.86, 19.893], [3.913, 6.358, 19.561], [2.205, 7.468, 19.758], [9.174, 0.713, 23.659], [3.926, 8.727, 21.906], [0.424, 0.746, 21.707], [5.886, 8.801, 16.043], [7.294, 10.14, 17.889], [7.424, 6.006, 21.711], [8.966, 2.737, 13.873], [9.222, 3.559, 18.37], [9.175, 3.155, 23.719], [5.673, 5.965, 23.663], [0.935, 2.76, 14.545], [7.425, 2.01, 23.288], [8.153, 0.801, 16.392], [7.424, 8.727, 21.904], [2.173, 0.711, 23.658], [3.924, 2.006, 23.29], [7.441, 0.861, 19.575], [0.137, 5.173, 17.901], [6.462, 3.523, 13.093], [5.498, 3.352, 16.231], [3.522, 6.09, 16.425], [8.028, 3.212, 12.517], [9.58, 9.029, 13.906], [2.218, 3.744, 18.343], [9.448, 7.585, 14.988], [9.206, 4.801, 20.075], [1.89, 9.132, 17.887], [2.647, 3.1, 14.932], [4.816, 6.45, 15.258], [9.11, 2.126, 19.778], [2.355, 9.785, 14.37], [3.874, 10.05, 18.105], [6.35, 8.158, 13.273], [3.784, 8.792, 13.961], [9.513, 2.473, 16.417], [3.868, 3.819, 13.622], [2.466, 4.131, 16.45], [9.276, 10.31, 15.083], [3.751, 7.501, 17.629], [6.728, 1.073, 15.225], [0.873, 9.024, 13.662], [7.54, 2.227, 17.902], [5.224, 8.07, 14.628]]}, "structure_after_r2SCAN": {"cell_angstrom": [10.5, 10.5, 29.0], "elements": "O O O O O O Si O O O O Si O Si O O O O O O Si Si O O O Si O O Si Si O O Si O O O Si Si O O O Si O Si O Si O O O O O Si Si Si O O Si Si O Si O Si O Si O O O Si O O O Si O Hf Hf O O Hf O Hf Hf O O Hf O O Hf O O O O O Hf Hf Hf O O O O O O Hf O Hf O O O Hf O Hf O Hf Hf Hf O O Hf O O O O O O Hf O O O O O O O O Hf O O O Hf Hf O O Hf Hf O O O Ti Ge Ti Ti O O Ti Ti O O Ti O O O O O O O O O O O Ge", "tags": "011100101001001010101011100101000010110010110100011001110010010011011101122211221122222221111111222122221222111221111121211112221121122121222111111111111111111111111111", "positions_angstrom": [[5.513, 0.102, 5.59], [9.505, 0.564, 9.744], [10.412, 6.158, 12.169], [6.145, 7.27, 10.476], [1.048, 9.253, 6.354], [4.401, 6.578, 8.478], [4.354, 3.45, 9.715], [0.268, 1.223, 5.549], [2.357, 0.77, 13.174], [9.171, 1.807, 7.535], [7.974, 6.078, 5.421], [10.159, 3.504, 14.82], [6.774, 4.021, 6.399], [9.333, 6.546, 8.163], [8.826, 9.673, 12.097], [2.059, 8.61, 8.667], [7.878, 6.389, 12.105], [5.366, 3.629, 8.481], [9.302, 6.499, 9.78], [2.837, 3.448, 9.041], [5.032, 7.758, 9.423], [8.251, 4.642, 6.199], [4.253, 4.616, 10.836], [8.859, 4.225, 11.145], [2.166, 6.915, 15.315], [6.03, 10.327, 8.604], [4.247, 4.987, 6.436], [6.35, 0.087, 10.171], [10.263, 1.562, 8.688], [2.368, 8.869, 10.215], [8.074, 7.434, 7.608], [4.642, 2.486, 6.182], [9.298, 1.867, 5.915], [9.106, 3.44, 5.477], [10.471, 1.173, 12.024], [2.879, 0.58, 6.089], [6.043, 1.223, 11.305], [1.394, 6.211, 11.525], [4.71, 0.629, 8.063], [7.489, 8.835, 5.494], [1.997, 2.536, 11.272], [4.408, 0.924, 6.474], [1.58, 7.709, 11.0], [1.586, 1.049, 11.812], [7.22, 0.104, 7.551], [4.044, 5.096, 12.362], [5.75, 8.758, 8.367], [9.016, 5.047, 7.589], [2.831, 7.26, 6.533], [7.823, 1.656, 11.511], [1.945, 10.344, 10.74], [1.318, 0.357, 6.469], [1.547, 7.996, 7.26], [1.57, 3.506, 10.037], [2.597, 5.821, 12.518], [1.335, 5.061, 10.375], [7.268, 7.373, 6.174], [4.265, 6.544, 6.856], [5.533, 1.02, 12.772], [5.257, 3.793, 6.868], [1.049, 0.831, 8.006], [6.416, 7.047, 12.054], [5.643, 7.14, 6.214], [7.098, 10.354, 5.939], [5.055, 2.234, 10.526], [3.96, 8.581, 10.331], [0.276, 7.023, 7.542], [9.164, 0.522, 11.327], [5.222, 6.137, 12.627], [0.231, 2.937, 9.358], [8.124, 0.929, 5.277], [9.111, 5.84, 11.25], [2.27, 10.913, 19.824], [0.537, 2.518, 23.044], [0.538, 7.773, 23.042], [5.79, 3.671, 23.466], [9.17, 7.757, 19.214], [5.892, 4.004, 17.937], [9.291, 8.923, 23.467], [9.288, 10.358, 21.938], [0.465, 6.915, 19.243], [7.604, 5.222, 17.866], [2.282, 8.921, 23.468], [7.537, 7.774, 23.047], [7.537, 1.269, 21.458], [4.036, 1.269, 21.456], [2.287, 5.107, 21.945], [5.788, 8.922, 23.475], [9.288, 6.48, 23.416], [5.762, 5.364, 19.817], [0.663, 10.656, 17.799], [3.73, 1.908, 15.17], [5.537, 2.502, 14.345], [0.288, 6.751, 15.876], [5.662, 9.388, 17.739], [2.287, 9.766, 15.986], [7.541, 3.995, 21.651], [4.037, 6.52, 21.46], [0.54, 6.512, 21.463], [5.811, 10.508, 19.77], [0.539, 3.986, 21.653], [4.037, 7.771, 23.047], [5.784, 1.231, 23.412], [2.286, 10.356, 21.937], [9.256, 10.624, 19.856], [0.537, 9.236, 21.644], [2.29, 6.478, 23.417], [5.789, 5.111, 21.941], [4.184, 5.419, 17.812], [4.137, 1.264, 19.378], [0.872, 3.096, 18.46], [5.787, 10.359, 21.943], [9.291, 5.109, 21.944], [7.608, 6.589, 19.388], [5.961, 7.808, 18.968], [3.545, 2.925, 18.406], [0.378, 1.271, 19.399], [0.781, 8.018, 17.463], [2.285, 3.668, 23.474], [5.83, 2.511, 19.342], [4.038, 3.994, 21.656], [10.183, 5.08, 14.986], [2.305, 5.366, 19.648], [4.039, 6.803, 19.302], [2.312, 7.997, 19.429], [9.286, 1.228, 23.411], [4.038, 9.242, 21.658], [0.537, 1.262, 21.459], [6.001, 9.199, 15.796], [7.411, 10.556, 17.666], [7.536, 6.521, 21.463], [9.096, 2.964, 13.727], [9.333, 3.972, 18.148], [9.288, 3.67, 23.47], [5.786, 6.48, 23.415], [1.077, 2.901, 14.347], [7.538, 2.525, 23.04], [8.385, 1.152, 16.215], [7.536, 9.243, 21.656], [2.286, 1.226, 23.409], [4.036, 2.521, 23.041], [7.553, 1.31, 19.338], [0.241, 5.563, 17.645], [6.517, 3.647, 12.916], [5.585, 3.656, 16.042], [3.663, 6.442, 16.217], [8.086, 3.29, 12.388], [9.6, 9.19, 13.843], [2.316, 4.17, 18.134], [9.368, 7.79, 14.942], [9.333, 5.274, 19.823], [2.001, 9.445, 17.76], [2.752, 3.299, 14.842], [5.057, 6.724, 15.16], [9.22, 2.577, 19.572], [2.383, 9.741, 14.212], [3.992, 10.439, 17.89], [6.49, 8.287, 13.099], [3.889, 8.878, 13.744], [9.694, 2.837, 16.245], [3.964, 3.934, 13.507], [2.528, 4.472, 16.255], [9.47, 10.55, 14.971], [3.897, 7.872, 17.395], [6.99, 1.434, 15.032], [0.876, 8.976, 13.548], [7.679, 2.649, 17.674], [5.377, 8.327, 14.449]]}, "run_times": ["melt and quench of 2 cells with the learned potential PET-MAD, 64 runs (168 atoms): 2,078 to 5,121 s each on 4 vCPUs (AMD EPYC, Intel Xeon).", "r²SCAN relaxation, 128 runs (168 atoms): 101 to 669 s each on 16 vCPUs (AMD EPYC, Intel Xeon).", "HSE06 single point, 4 runs (168 atoms): 376 to 597 s each on 16 vCPUs (AMD EPYC)."]}